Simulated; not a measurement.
{"formula": "Mg3(BO3)2", "space_group": "Pnnm", "property": "point defect", "of": {"defect": "F on O's site", "site": ["O", "8h", 0.2019, 0.7044, 0.3609]}, "method": {"name": "r²SCAN supercell at one k-point, searched from several starting structures in PBEsol, corrected for its size, and set against HSE06's band edges", "program": "VASP 6.6.1, with our DFT code for the band edges and the permittivity, and pydefect 0.10.1 for the correction"}, "notes": ["Charges from +1 to −1 were calculated, in a supercell of 88 atoms whose images lie 10.0 Å apart. There, at one mean-value k-point, away from Γ, VASP relaxed eleven defect structures with PBEsol, and then, with r²SCAN, the best at each charge that the defect held. A relaxation stops, often at its first step in the second functional, once it is predicted to gain under 4 meV more in the first or 8 meV in the second, and that gain is counted. One that runs out of steps may have up to 50 meV left. The size correction (after Kumagai and Oba) uses a static permittivity of 7.0 to 7.4 by axis. Of two sites it is on the one that is lowest at a charge of +1, by 0.23 eV in PBEsol. Its other charges were started only there, and on another site its levels may differ.", "The remaining notes are on the crystal's structure and ground state.", "The gap in r²SCAN is typically 20 to 30% too narrow, by our tests."], "caution": "Some of these results are doubtful; see the notes after them.", "structure": {"cell": {"a": 4.499, "b": 5.39, "c": 8.411}, "sites": [["Mg", "2a", 0, 0, 0], ["Mg", "4f", 0, 0.5, 0.1867], ["B", "4g", 0.4539, 0.2555, 0], ["O", "4g", 0.2508, 0.6793, 0], ["O", "8h", 0.2019, 0.7044, 0.3609]], "relaxed_in": "r²SCAN", "starting_structure": "a measured one from the Crystallography Open Database"}, "values": {"host_band_gap_eV": 7.27, "stable_charges": [1, -1], "transition_levels": [{"charges": "+1/-1", "above_valence_band_eV": 4.95, "below_conduction_band_eV": 2.31}], "formation_energy_with_fermi_level_at_valence_band_top_eV": {"+1": -2.4, "0": 2.92, "-1": 7.51}, "formation_energy_with_fermi_level_in_mid_gap_eV": 1.24, "growth_for_these_energies": {"favours_the_defect": "most", "chemical_potentials_from_elements_at_0_K_eV": {"F": -5.26, "O": -4.55}, "in_equilibrium_with": ["solid MgO from the Materials Project", "solid B₆O from the Materials Project", "solid Mg₅(BO₃)₃F from the Materials Project"]}, "capture_of_a_carrier": {"charge_before": -1, "captures": "hole", "zero_phonon_line_eV": 4.59, "relaxation_energy_eV": 1.9, "mean_phonon_energy_meV": 108, "huang_rhys_factor": 17.5, "classical_barrier_to_nonradiative_capture_eV": 0.96, "emission_peak_if_radiative_eV": 2.7, "emission_width_at_300_K_eV": 1.08}}, "ground_state": {"method": "r²SCAN", "program": "our DFT code", "energy_above_hull_meV_per_atom": 0, "magnetic_order": "none"}, "notes_on_the_results": {"notes": ["Aligned by the mean electrostatic potential, HSE06's valence-band top lies 0.90 eV below r²SCAN's, and its conduction-band bottom 0.19 eV above r²SCAN's, whose gap is 6.18 eV with the supercell's settings. Unless it is said below, a deep level stays put while those edges move, so its depth changes by that edge's shift.", "The level (+1/−1) takes more than one electron at once (negative U), and there the charge 0 lies 0.36 eV higher.", "At a charge of +1, it has 1 B at 1.51 Å and 3 Mg at 2.19 to 2.30 Å, where O had 1 B at 1.39 Å and 3 Mg at 2.05 to 2.12 Å. At a charge of −1, it has 3 Mg at 1.99 to 2.09 Å and 1 B at 2.23 Å, where O had 1 B at 1.39 Å and 3 Mg at 2.05 to 2.12 Å, and lies 0.5 Å off the site.", "At a charge of −1 the defect can capture a hole from the valence-band top, which frees 4.59 eV. The atoms then move, by 1.5 amu^½ Å in mass-weighted distance, and give 1.90 eV to phonons, so the emission peaks at 2.70 eV. Of that relaxation, 0.43 eV is the correction for the cell's size, mostly for the ions' polarisation beyond it. The motion and its forces are only those within the cell. By the forces that set off that motion, the phonons' mean energy is 108 meV, and so the Huang–Rhys factor is 18. That makes the band 1.07 eV wide at half its height in the cold, and 1.08 eV at 300 K. The two states' parabolas cross 0.96 eV up, which is the classical barrier to capture without light. Any error in HSE06's gap passes into these energies. This capture is at the level (0/−1), 4.59 eV above the valence-band top and 2.67 eV below the conduction-band bottom. That isn't among the levels above, since the state at a charge of 0 misses being stable by 0.36 eV where it comes nearest. In that state, with one unpaired electron and 37% of the atoms' spin on one B, it has 3 Mg at 2.04 to 2.09 Å and 1 B at 2.07 Å, where O had 1 B at 1.39 Å and 3 Mg at 2.05 to 2.12 Å, and lies 0.3 Å off the site. Stiff modes rule the phonons' mean energy, so the Huang–Rhys factor is a lower bound. The hole is taken from its band's edge, though by this method it first traps itself in this crystal, by 0.85 eV, which would lower the zero-phonon line by as much. In our tests in GaN, this method's emission peaks were 0.15 to 0.9 eV too low.", "F₂ and O₂ are taken as no richer than at 1000 K and 1 bar, and all else is at 0 K. With the Fermi level less than 2.40 eV above the valence-band top its energy is below zero, so it would form until it had pushed the Fermi level back.", "Only the nearest neighbours are listed, so longer bonds may be left out. HSE06 often makes so wide a gap too narrow, by a few tenths of an eV or, in the widest, by over 2 eV, so levels may lie further from one edge or both than is given, and one just inside the true gap may be missed. The edges' error also passes into the formation energies of charged states, and of those with a shallow or localised carrier."], "on_the_method": {"known_error": "Twenty donors' levels were 0.15 eV from measured ones on average, but the seven deeper than 0.1 eV were 0.4 off and the worst 1.4; formation energies were 0.5 eV off for Schottky and Frenkel pairs, nearly all in halides, and a like calculation of neutral oxygen vacancies was 0.8 eV off."}}, "run_times": {"this_property": ["Our DFT code, r²SCAN single point (22 atoms, 48 k-points): 7 s on 4 vCPUs (AMD EPYC).", "Our DFT code, HSE06 single point with band energies (22 atoms, 32 k-points, bands at 1 k-point): 38 s on 16 vCPUs (AMD EPYC).", "Our DFT code, r²SCAN single point with band energies (22 atoms, 108 k-points, bands at 4 k-points): 11 s on 4 vCPUs (AMD EPYC).", "Our DFT code, r²SCAN DFPT Γ-point phonons, permittivity and Born charges with their ground state (22 atoms, 48 k-points, further k-points of its own for the field's response): 25 s on 16 vCPUs (AMD EPYC).", "pydefect, finite-size charge corrections, 11 runs: 2 to 3 s each on 4 vCPUs (AMD EPYC), summing to 28 s.", "Its runs, timed or not, include those on the perfect crystal, and any on an element, but not those behind its hull of competing phases."]}}